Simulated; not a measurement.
{"formula": "ScCu4Au", "space_group": "F-43m", "property": "optical response and colour of a metal", "method": {"name": "r²SCAN", "program": "dft", "known_error": "In our tests on 21 metals, its reflectance near 633 nm missed the measured one by 4 percentage points in the median, but by 19 to 28 in copper, TiN and AuAl₂, and in an earlier test by 38 in VN."}, "notes": ["The spectrum is that of independent particles, without local fields or spin–orbit coupling. The free electrons' damping isn't calculated, but taken as 0.1 eV. The transitions between bands are smeared by 0.1 eV, and their lifetimes, which would smooth peaks and dips, are left out.", "A reflectance is a flat surface's at normal incidence, and the colour is that of its mirror reflection in daylight. They and ε are means over polarisations. The film is free-standing and has that mean ε, and the sunlight is AM1.5G. The sphere is far smaller than the wavelength, and a value for a range is a mean over photon energy.", "r²SCAN puts the filled d bands of Cu too high, so any transitions from them begin too low, in a true metal by some tenths of an eV.", "The lowest plasmon is taken as the first energy at which ε₁ rises through zero with an ε₂ under 2, or under 5 if that zero is sharp. The strongest peak of energy loss can lie far higher. Over 8 eV ε₁ often grazes zero, so the plasmon can be many eV wide, and another zero could have counted. Its energy hasn't been tested against measurement."], "structure": {"cell": {"a": 6.908}, "sites": [["Sc", "4a", 0, 0, 0], ["Cu", "16e", 0.6247, 0.6247, 0.6247], ["Au", "4c", 0.25, 0.25, 0.25]], "relaxed_in": "r²SCAN", "starting_structure": "a calculated one from the Open Quantum Materials Database"}, "values": {"unscreened_plasma_energy_of_free_electrons_eV": 4.06, "lowest_plasmon_eV": 10.71, "interband_onset_eV": null, "reflectance_percent": {"450 nm": 55, "550 nm": 54, "633 nm": 57, "650 nm": 57}, "permittivity_at_633_nm": {"ε1": -2.3, "ε2": 21}, "interband_ε2": {"0.5 eV": 143, "0.75 eV": 48, "1 eV": 12, "1.25 eV": 6.2, "1.5 eV": 9.4, "2 eV": 19, "3 eV": 11, "5 eV": 7.6}, "plasmonic_quality_−ε1/ε2_at_633_nm": 0.11, "colour_CIELAB": {"L*": 79, "a*": -1, "b*": 0, "C*": 1}, "sunlight_absorbed_by_an_opaque_piece_percent": 39, "daylight_through_a_10_nm_film_percent": 23, "absorption_of_a_small_sphere_in_water_um2_per_um3": {"400 to 700 nm": 17, "700 to 1350 nm": 7.8}, "mean_interband_ε2_from_800_to_2500_nm": 33}, "ground_state": {"method": "r²SCAN", "program": "dft", "energy_above_hull_meV_per_atom": 0, "magnetic_order": "none"}, "notes_on_the_results": {"notes": ["The mean ε₁ first rises through zero at 1.45 eV, but with an ε₂ of 8.5 that is too damped to count as a plasmon. The lowest zero that is sharp, or has little loss, is the plasmon at 10.71 eV.", "Up to 8 eV, the mean ε₂ of the transitions between bands has local peaks of 24 at 1.9 eV, 13 at 4.4 eV and 3.8 at 7.0 eV. It is already over 1 at 0.3 eV, the lowest energy that is looked at, so no onset is given. A clear window, in which it stays under 1 just above the plasmon, is looked for only where the plasmon lies under 5 eV.", "Between 0.5 and 5 eV, a small sphere of it in water absorbs with its most prominent peak at 1.38 eV, where its cross-section for each volume is 21 μm² per μm³ and ε is −4.2 + 7.1i. By 5 eV that cross-section has risen further, to 69. The sphere's plasmon needs ε₁ near −3.5 and a small ε₂."]}, "run_times": {"this_property": ["r²SCAN single point with independent-particle optics (6 atoms, 9×9×9 k-mesh, 32 empty bands): 16 min on 4 vCPUs (AMD EPYC)."]}}